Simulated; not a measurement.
{"formula": "Ba4ZrAs4", "space_group": "P4_2/nmc", "property": "band gap", "method": {"name": "HSE06, without phonons or spin–orbit coupling, but for the values that name the coupling", "program": "dft", "known_error": "In our tests on 150 semiconductors to which it gave 1 to 4 eV, HSE06 missed the measured gap by 0.3 eV on average, and was up to about 1 eV too narrow in ionic ones."}, "notes": ["HSE06's band edges were sought on its k-mesh, at points where the ground state's bands lie at or near their edges, and where its own levels pointed to a narrower gap. So a place that symmetry doesn't fix is usually taken from those bands, and is only rough.", "In our tests on 16 gaps under 4 eV, HSE06 with the coupling was 0.2 eV narrower than measured on average, and it can be 1 eV narrower in an ionic crystal.", "Coordinates of k are in the reciprocal axes of the conventional cell."], "values": {"band_gap_eV": 1.46, "gap_type": "indirect, but nearly direct", "valence_top_at": "Γ", "conduction_bottom_at": "near k = (0, 0, 0.09)", "least_direct_gap_eV": 1.48, "least_direct_gap_at": "near k = (0, 0, 0.05)", "band_gap_with_spin_orbit_eV": 1.37}, "structure": {"origin_choice": 2, "cell": {"a": 9.421, "c": 7.131}, "sites": [["Ba", "8g", 0.25, 0.0254, 0.5838], ["Zr", "2a", 0.75, 0.25, 0.75], ["As", "8g", 0.25, 0.5224, 0.044]], "relaxed_in": "r²SCAN+rVV10", "starting_structure": "a calculated one from the Alexandria database"}, "ground_state": {"method": "r²SCAN+rVV10", "program": "dft", "energy_above_hull_meV_per_atom": 3, "band_gap_eV": 1.12, "magnetic_order": "none"}, "notes_on_the_results": {"notes": ["At their nearest, the two edges' k-points lie 0.08 Å⁻¹ apart.", "The gap with spin–orbit coupling is HSE06's, less the 0.09 eV that the coupling takes from the gap in r²SCAN on this structure."]}, "run_times": {"this_property": ["HSE06 single point with band energies (18 atoms, 36 k-points, bands at 7 k-points): 44 s on 32 vCPUs (AMD EPYC).", "r²SCAN single point, 2 runs (18 atoms): 16 s (16 k-points) and 24 s (72 k-points) on 4 vCPUs (AMD EPYC).", "r²SCAN single point with band energies (18 atoms, 16 k-points, bands at 27 k-points): 15 s on 16 vCPUs (AMD EPYC).", "r²SCAN single point with band energies, 3 runs (18 atoms, 16 k-points): from 15 s (bands at 3 k-points) to 18 s (bands at 5 k-points) on 4 vCPUs (AMD EPYC), summing to 50 s.", "r²SCAN+SOC single point with band energies (18 atoms, 16 k-points, with a search for the band edges over many further k-points): 23 s on 16 vCPUs (AMD EPYC).", "Together these used 40 vCPU-minutes.", "Of these, the runs added for a study of the band edges with spin–orbit coupling (methods run: r²SCAN, r²SCAN+SOC) used 16 vCPU-minutes.", "A calculation may also rest on runs that weren't added for it."]}}